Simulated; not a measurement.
{"formula": "Ba3ScZr2O9", "space_group": "P-3m1", "property": "magnetic ground state among collinear orders", "method": {"name": "r²SCAN", "program": "dft", "known_error": "On oxides and halides that come out as metals without a U in our tests, it told rightly whether a magnet has a net moment or is an antiferromagnet in 25 of 44, and gave moments to 32 of 38 that have no magnetic order. Its competing phases and elements may have used any of our builds. Put on one zero, their energies agreed within 0.13 meV per atom in nine of ten, but about one magnetic run in fifty ended in another state."}, "notes": ["The moments are spins alone, and a site's is that within a sphere whose radius is about 0.4 of its atom's shortest bond.", "A label such as O1 counts that element's sites, in the structure's order.", "r²SCAN can give a metal moments that are too large, or that the real one lacks, and can choose the wrong order."], "caution": "Some of these results are doubtful; see the notes after them.", "values": {"magnetic_order": "ferromagnetic", "kind_of_order_is_decided_in_this_method": false, "net_moment_μB_per_formula_unit": 1.0, "magnetisation_T": 0.052, "site_moments_μB": {"O1": 0.08, "O2": 0.13}, "spin_polarisation_at_fermi_level_percent": -91, "whole_band_gap_of_the_insulating_spin_eV": 4.31, "list_of_orders": [{"order": "parallel spins", "energy_meV_per_magnetic_atom": 0}, {"order": "no moments", "energy_meV_per_magnetic_atom": 3.7}]}, "structure": {"cell": {"a": 5.938, "c": 7.279}, "sites": [["Ba", "1a", 0, 0, 0], ["Ba", "2d", "1/3", "2/3", 0.337], ["Sc", "1b", 0, 0, 0.5], ["Zr", "2d", "1/3", "2/3", 0.8305], ["O", "3e", 0.5, 0, 0], ["O", "6i", 0.1672, 0.8328, 0.6674]], "relaxed_in": "r²SCAN", "starting_structure": "a calculated one from the Alexandria database"}, "ground_state": {"method": "r²SCAN", "program": "dft", "energy_above_hull_meV_per_atom": 33}, "notes_on_the_results": {"notes": ["By their coarse meshes of k-points, the list's energies can be several meV off.", "The polarisation is averaged over about 0.1 eV, and is negative since it favours the minority spin.", "The magnetic order is undecided, since the lowest states are too close to rank with confidence. One of them has no moments, and the values are for another.", "No state is clearly lower than this one, of those found from seven collinear starts. The list's distances and energies, per O, are from rougher runs with fewer k-points, on the structure relaxed from parallel spins. With the full k-points, and relaxed only where that promised a gain, the best other state lies 3.1 meV per O higher. One rougher run, whose opposed spins are slight within the atomic spheres, ended 2.8 meV per O above parallel spins, and isn't counted among the other states.", "The ground state's Fermi level lies about 0.2 eV below a gap of about 3.9 eV, with 1 hole between them for every 15 atoms. It is a half-metal, with its gap in the majority spin. The polarisation's average reaches an edge of that gap, so the polarisation isn't a half-metal's 100% in the other spin, and the crystal may only be near one. The crystal's carriers and moments are those of holes in its anions' p bands. A functional without exact exchange spreads such holes too far, and so can a hybrid on the same symmetric structure. A real crystal would probably trap them, on single anions or in bonds between two, and not be a magnetic metal."]}}